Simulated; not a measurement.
{"formula": "Na2SrOsO6", "space_group": "P2_1/c", "property": "band gap", "method": {"name": "HSE06, without phonons or spin–orbit coupling, but for the values that name the coupling", "program": "dft", "known_error": "In our tests on 13 compounds of Ru, Rh or Os without moments, to which it gave under 2.3 eV, HSE06's gap was always wider than the measured one, by 0.35 eV on average."}, "notes": ["The change that spin–orbit coupling makes to the gap is from HSE06 made self-consistent with it.", "Coordinates of k are in the reciprocal axes of the conventional cell."], "structure": {"cell": {"a": 5.593, "b": 5.93, "c": 9.835, "beta": 124.3}, "sites": [["Na", "4e", 0.2264, 0.0468, 0.7343], ["Sr", "2a", 0, 0, 0], ["Os", "2d", 0.5, 0, 0.5], ["O", "4e", 0.1834, 0.1567, 0.4608], ["O", "4e", 0.2765, 0.7407, 0.42], ["O", "4e", 0.3994, 0.0712, 0.2904]], "relaxed_in": "r²SCAN", "starting_structure": "a calculated one from the Alexandria database"}, "values": {"band_gap_eV": 2.13, "gap_type": "indirect", "valence_top_at": "zone-boundary point k = (0.5, 0, 0)", "conduction_bottom_at": "Γ", "least_direct_gap_eV": 2.33, "least_direct_gap_at": "Γ", "band_gap_with_spin_orbit_eV": 2.05, "least_direct_gap_with_spin_orbit_eV": 2.25}, "ground_state": {"method": "r²SCAN", "program": "dft", "energy_above_hull_meV_per_atom": 24, "band_gap_eV": 1.26, "band_gap_with_spin_orbit_eV": 1.18, "magnetic_order": "none"}, "run_times": {"this_property": ["HSE06 single point with band energies, 2 runs (20 atoms): 13 s (18 k-points, bands at 1 k-point) and 82 s (60 k-points, bands at 8 k-points) on 16 vCPUs (Intel Xeon).", "HSE06+SOC single point with band energies (20 atoms, 18 k-points, bands at 1 k-point): 89 s on 32 vCPUs (Intel Xeon).", "Together these used 73 vCPU-minutes."]}}